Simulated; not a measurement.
{"formula": "MnPd12Sb3", "space_group": "P4/mmm", "property": "relaxed structure and formation energy", "method": {"name": "r²SCAN", "program": "dft", "known_error": "On magnetic metals in our tests, it missed measured formation enthalpies by 0.08 eV per atom and volumes by 2% on average. Its competing phases and elements may have used any of our builds. Put on one zero, their energies agreed within 0.13 meV per atom in nine of ten, but about one magnetic run in fifty ended in another state."}, "notes": ["A learned potential took the relaxation's first steps, and DFT finished it. No distortion of lower symmetry was looked for, except any that an order of spins or orbitals brings, so the crystal may be unstable against one.", "The values with spin–orbit coupling rest on a further run, with no atom moved and the spins started along c. All the others leave it out.", "The hull is built from a list of measured and predicted phases of these elements, in the same method. Most of those were relaxed by a learned potential and then loosely by DFT, which in a few left the potential's cell as it was.", "In our tests the cohesive energies of 22 transition metals missed by 0.4 eV per atom on average, and a compound carries its elements' errors in proportion.", "The states at the Fermi level are averaged over about 0.1 eV.", "A label such as Pd1 counts that element's sites, in the structure's order.", "The formation energy is relative to antiferromagnetic δ-Mn (lower in r²SCAN than its usual form), fcc Pd (ferromagnetic in r²SCAN, unlike the real metal; the moments lower that metal by about 10 meV per Pd atom) and rhombohedral Sb.", "Our list of phases has no other structure of this formula, so none was compared.", "r²SCAN can give a metal moments that are too large, or that the real one lacks, and can choose the wrong order."], "caution": "Some of these results are doubtful; see the notes after them.", "values": {"formation_energy_eV_per_atom": -0.383, "energy_above_hull_meV_per_atom": 27, "cohesive_energy_eV_per_atom": 4.14, "band_gap_eV": 0.0, "states_at_fermi_level_per_eV_per_atom": 0.28, "unenhanced_sommerfeld_coefficient_mJ_per_K2_per_mol_of_atoms": 0.67, "density_g_per_cm3": 11.07, "volume_Å3_per_atom": 15.91, "magnetic_order": "antiferromagnetic", "kind_of_order_is_decided_in_this_method": false, "net_moment_μB_per_formula_unit": 0.0, "formation_energy_with_spin_orbit_eV_per_atom": -0.377, "band_gap_with_spin_orbit_eV": 0.0, "states_at_fermi_level_with_spin_orbit_per_eV_per_atom": 0.29, "dimensions_of_bonding": 3, "is_polar": false, "nearest_neighbours_Å": {"Pd–Sb": 2.74, "Mn–Pd": 2.78, "Pd–Pd": 2.78}, "neighbours": {"Mn": "12 Pd (8 at 2.78 and 4 at 2.83 Å) [cuboctahedron]", "Pd1": "8 Pd at 2.78 Å and 4 Mn at 2.83 Å [cuboctahedron]", "Pd2, Pd3 and Pd5": "8 Pd at 2.80 to 2.88 Å and 4 Sb at 2.83 to 2.94 Å [cuboctahedron]", "Pd4": "2 Sb at 2.74 Å, 2 Mn at 2.78 Å and 8 Pd (2 at 2.78, 4 at 2.83 and 2 at 2.88 Å) [cuboctahedron]", "Sb1 and Sb2": "12 Pd at 2.74 to 2.94 Å [cuboctahedron]"}, "shortest_distances_of_other_pairs_Å": {"Mn–Sb": 3.8}, "lowest_mixture_of_other_formulas": [{"formula": "Pd20Sb7", "space_group": "R-3", "share_of_atoms": 0.675, "formation_energy_eV_per_atom": -0.439, "structure_is_from": "the Materials Project"}, {"formula": "MnPd3", "space_group": "I4/mmm", "share_of_atoms": 0.25, "formation_energy_eV_per_atom": -0.364, "structure_is_from": "the Materials Project"}, {"formula": "Pd5Sb", "space_group": "C2/m", "share_of_atoms": 0.075, "formation_energy_eV_per_atom": -0.315, "structure_is_by_analogy": true}], "energy_above_that_mixture_meV_per_atom": 27}, "structure": {"cell": {"a": 4.002, "c": 15.895}, "sites": [["Mn", "1a", 0, 0, 0], ["Pd", "1c", 0.5, 0.5, 0], ["Pd", "1d", 0.5, 0.5, 0.5], ["Pd", "2h", 0.5, 0.5, 0.2512], ["Pd", "4i", 0, 0.5, 0.1211], ["Pd", "4i", 0, 0.5, 0.3744], ["Sb", "1b", 0, 0, 0.5], ["Sb", "2g", 0, 0, 0.2392]], "relaxed_in": "r²SCAN", "before_relaxation": {"source": "a calculated one from the Alexandria database", "space_group": "P4/mmm", "cell": {"a": 4.026, "c": 16.065}, "sites": [["Mn", "1a", 0, 0, 0], ["Pd", "1c", 0.5, 0.5, 0], ["Pd", "1d", 0.5, 0.5, 0.5], ["Pd", "2h", 0.5, 0.5, 0.2507], ["Pd", "4i", 0, 0.5, 0.1206], ["Pd", "4i", 0, 0.5, 0.3742], ["Sb", "1b", 0, 0, 0.5], ["Sb", "2g", 0, 0, 0.239]]}}, "notes_on_the_results": {"notes": ["The relaxed crystal is itself among the listed phases, one from Alexandria.", "The magnetic order is undecided, since the lowest states are too close to rank with confidence."]}, "run_times": {"relaxation_and_ground_state": ["The learned potential PET-OMat, first guess at the structure, which DFT may not use (16 atoms): 7 s on 4 vCPUs (Intel Xeon).", "r²SCAN single point (16 atoms, 32 k-points, spin-polarised): 34 s on 4 vCPUs (Intel Xeon).", "r²SCAN single point, 12 runs (spin-polarised): from 15 s (16 atoms, 200 k-points, light settings) to 4.0 min (32 atoms, 576 k-points) on 16 vCPUs (Intel Xeon), summing to 14 min.", "r²SCAN relaxation (16 atoms, 243 k-points, spin-polarised, 5 steps): 32 s on 16 vCPUs (Intel Xeon).", "r²SCAN single point with band energies (32 atoms, 576 k-points, bands at 70 k-points, spin-polarised): 3.2 min on 16 vCPUs (Intel Xeon).", "r²SCAN single point with density of states (32 atoms, 49 k-points, 392-point k-mesh for the density of states, spin-polarised): 77 s on 16 vCPUs (Intel Xeon).", "r²SCAN+SOC single point with density of states (32 atoms, 49 k-points, 392-point k-mesh for the density of states): 5.9 min on 16 vCPUs (Intel Xeon).", "Together these used 6.7 vCPU-hours."]}}